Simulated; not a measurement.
{"formula": "Rb3TiBr7", "space_group": "Cm", "property": "refractive index and optical absorption", "method": {"name": "r²SCAN+rVV10 by independent particles, moved to HSE06's gap, without excitons, local fields, phonons or spin–orbit coupling", "program": "dft", "known_error": "In our tests on 54 crystals with direct gaps over 1.2 eV, it missed the refractive index measured below the gap by 3% on average, while Abbe numbers were about a quarter too high, and absorption near the edge was often only half the measured."}, "notes": ["The onsets share the error of HSE06's gap. We have no test on such crystals, and in our tests on other compounds of early transition metals HSE06 was usually wider than the measured gap, mostly an edge of absorption, by 0.4 to 1.0 eV.", "The remaining notes are on the crystal's structure and ground state.", "The gap of a halide in r²SCAN+rVV10 is typically 25 to 35% too narrow, by our tests."], "caution": "Some of these results are doubtful; see the notes after them.", "structure": {"cell": {"a": 9.337, "b": 10.018, "c": 8.841, "beta": 108.59}, "sites": [["Rb", "2a", 0, 0, 0], ["Rb", "4b", 0.0766, 0.2669, 0.5374], ["Ti", "2a", 0.4897, 0, 0.0536], ["Br", "2a", 0.363, 0, 0.2777], ["Br", "2a", 0.6065, 0, 0.8344], ["Br", "2a", 0.8809, 0, 0.5998], ["Br", "4b", 0.1667, 0.3232, 0.1989], ["Br", "4b", 0.3068, 0.1749, 0.9048]], "relaxed_in": "r²SCAN+rVV10", "starting_structure": "a calculated one from the Alexandria database"}, "values": {"refractive_index_at_long_wavelengths": 1.91, "electronic_permittivity": 3.66, "refractive_index_at_589_nm": 2.1, "refractive_index_at_589_nm_by_polarisation": {"at 6° from c": 2.02, "along b": 2.13, "nearly perpendicular to the bc plane": 2.14}, "birefringence_at_long_wavelengths": 0.052, "birefringence_at_589_nm": 0.122, "abbe_number": null, "onset_of_direct_absorption_at_1_per_μm_eV": 2.62, "onset_above_band_gap_eV": 0.02, "onset_of_direct_absorption_at_10_per_μm_eV": 2.68, "direct_absorption_at_589_nm_per_μm": 0, "efficiency_of_an_ideal_solar_cell_0.5_μm_thick_by_direct_absorption_percent": 10.2}, "ground_state": {"method": "r²SCAN+rVV10", "program": "dft", "energy_above_hull_meV_per_atom": 84, "magnetic_order": "none"}, "notes_on_the_results": {"notes": ["Every transition is moved up by 0.86 eV, which makes the least direct gap 2.62 eV, as in HSE06. That is also its band gap, to within 0.02 eV.", "The transition across r²SCAN+rVV10's least direct gap, at Γ, is weak: its Kane energy 2|p|²/m is 0.38 eV, as a mean over polarisations. That is summed over the 2 transitions within about 0.03 eV of the lowest. The first transition at that point whose mean Kane energy is 1 eV or more lies 2.86 eV higher. But absorption is strong just above that gap, so the transition across the least direct gap doesn't describe the edge.", "The polarisations' onsets lie close together: their spread, from where one reaches 1 per μm to where all do, is 0.04 eV.", "Up to 10 eV, the mean ε₂, smoothed by 0.1 eV, has 5 peaks, of which the lowest in energy and the most prominent are 3.8 at 2.8 eV, 3.0 at 3.9 eV, 2.1 at 5.1 eV and 3.2 at 6.6 eV.", "The mean index rises by 0.3731 from 656 to 486 nm, for an Abbe number of 2.9, which doesn't count, since the crystal absorbs at or near those wavelengths.", "Sunlight (AM1.5G) offers 5.0 mA/cm² above the band gap of 2.60 eV, of which a film 500 nm thick on a mirror, with no reflection at its front, absorbs 4.8. With only the radiative loss of a perfect absorber with that gap, a film's efficiency would be 10.2%.", "Spin–orbit coupling, which is left out, narrows the band gap by 0.09 eV, and may move the onsets by as much."]}, "run_times": {"this_property": ["HSE06 single point with band energies (11 atoms, 30 k-points, bands at 5 k-points): 39 s on 16 vCPUs (Intel Xeon).", "r²SCAN+rVV10 single point with independent-particle optics (11 atoms, 45 k-points, 116 bands, k·p interpolation between the k-points): 52 s on 4 vCPUs (Intel Xeon).", "r²SCAN+rVV10 single point with independent-particle optics (11 atoms, 45 k-points, 1 k-point for the optics, 28 empty bands): 43 s on 4 vCPUs (Intel Xeon).", "Together these used 17 vCPU-minutes."]}}